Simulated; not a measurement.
{"formula": "Ba2SrWO6", "space_group": "R-3", "property": "point defect", "of": {"defect": "Eu on Sr's site"}, "method": {"name": "HSE06 supercell at one k-point, with the atoms held where r²SCAN left them after a search in PBEsol, and corrected for its size", "program": "VASP 6.6.1, with our DFT code for the band gap and the permittivities, and pydefect 0.10.1 for the correction", "known_error": "Levels of a 4f shell weren't checked against measurement, but in r²SCAN Eu's lay 1.1 and 2.9 eV nearer the valence band, in two crystals, than an empirical model of spectra puts them."}, "notes": ["Charges from +3 to −1 were calculated, in a supercell of 60 atoms whose images lie 10.4 Å apart. There, at one mean-value k-point, away from Γ, VASP relaxed 16 defect structures with PBEsol, and then, with r²SCAN, the best at each charge that the defect held. A relaxation stops, often at its first step in the second functional, once it is predicted to gain under 4 meV more in the first or 8 meV in the second, and that gain is counted. One that runs out of steps may have up to 50 meV left. The size correction (after Kumagai and Oba) uses a static permittivity of 21 to 43 by axis.", "Each charge's spin was set by Hund's rule.", "The remaining notes are on the crystal's structure and ground state.", "In a wide-gap oxide of Ti, V, Nb, Ta, Mo or W, the gap in r²SCAN is typically 0 to 15% below the measured edge of absorption, by our tests."], "caution": "Some of these results are doubtful; see the notes after them.", "structure": {"cell": {"a": 6.125, "c": 14.634}, "sites": [["Ba", "6c", 0, 0, 0.2525], ["Sr", "3a", 0, 0, 0], ["W", "3b", 0, 0, 0.5], ["O", "18f", 0.0444, 0.4612, 0.2426]], "relaxed_in": "r²SCAN", "starting_structure": "a calculated one from the Materials Project"}, "values": {"stable_charges": null, "transition_levels": null}, "ground_state": {"method": "r²SCAN", "program": "our DFT code", "energy_above_hull_meV_per_atom": 0, "magnetic_order": "none"}, "notes_on_the_results": {"notes": ["VASP then ran HSE06 on four of the defect's structures and on the perfect cell, with the atoms held. Those are the states that were stable in r²SCAN or might become so, with any other spin that lay lowest in PBEsol but that neither of the two could hold, and the hybrid hasn't tested any other charge. The valence-band top is the perfect cell's highest level, moved by r²SCAN's step from its k-point to the true top, and the gap of 4.4 eV is HSE06's by our DFT code. These values leave out spin–orbit coupling, which narrows the ground state's gap by 0.02 eV.", "Its levels in HSE06 aren't settled, since not every run finished soundly.", "Counting from the valence-band top, the study from r²SCAN's energies, in the same gap, has (+3/+2) at 1.04 eV; (+2/+1) at 1.31 eV; (+1/0) at 3.21 eV.", "These further numbers aren't settled. HSE06 has only a state at a charge of +1, and so no level.", "Another form of this crystal is 1 meV per atom lower, so this one may be unstable to a distortion that this supercell can't hold."]}, "run_times": {"this_property": ["Our DFT code, r²SCAN single point (10 atoms, 4×4×4 k-mesh): 7 s on 4 vCPUs (AMD EPYC).", "Our DFT code, HSE06 single point with band energies (10 atoms, 3×3×3 k-mesh, bands at 2 k-points): 21 s on 16 vCPUs (AMD EPYC).", "Our DFT code, r²SCAN single point with band energies (10 atoms, 5×5×5 k-mesh, bands at 4 k-points): 6 s on 4 vCPUs (AMD EPYC).", "Our DFT code, r²SCAN DFPT Γ-point phonons, permittivity and Born charges with their ground state (10 atoms, 4×4×4 k-mesh, further k-points of its own for the field's response): 17 s on 16 vCPUs (AMD EPYC).", "pydefect, finite-size charge corrections, 18 runs: 2 to 4 s each on 4 vCPUs, summing to 46 s.", "Its runs, timed or not, include those on the perfect crystal, and the semilocal search for the defect's structures."]}}